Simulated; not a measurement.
{"material": "amorphous In₀.₆Sc₀.₄O₁.₅ on GaN", "family": "amorphous insulators on GaN and silicon carbide", "design": {"channel": "GaN", "host": "In", "guest": "Sc", "share": 0.4, "nitrogen": 0}, "what": "one cell of amorphous In₀.₆Sc₀.₄O₁.₅", "formula": "In28Sc18O69", "method": "Quenched from the melt with the learned potential PET-MAD, which also gave the vibrations, and relaxed with its cell in r²SCAN (our DFT code). The gap with vibrations is from one snapshot, so its difference from the gap at rest is noisy. A gap is at Γ. It passes over one filled level for every 20 anions, and up to as many empty ones that are spread over fewer than ten atoms. The optical permittivity is from r²SCAN in VASP.", "check_against_measurements": {"summary": "Barriers for holes were compared with 18 photoemission values from three groups, mostly of simple oxides on GaN. A change of insulator within one group's values was 0.63 eV off, against 1.03 eV for predicting no change, but among the metal oxides alone it was hardly better than predicting no change. Barriers for electrons failed the same check (1.6 eV off, no better than no change), and oxynitrides, the interface's own dipole and the other properties are unchecked.", "properties": {"barrier for holes": {"bar": "missed, with an error in a change of 0.63 eV, where 0.5 was allowed and predicting no change gives 1.03", "least_change_taken_as_resolved": "0.65 eV"}}, "failed": {"barrier for electrons": "an error in a change of 1.63 eV, against a bar of 0.50 and 1.60 for predicting no change"}}, "known_limit": "Against 12 measured cases on GaN and SiC, ten of this method's conduction edges were within about 0.8 eV, as often high as low. MgO's was about 3 eV too low, and that of an oxide of Al and Ti 1.5 eV too high. So a change in the barrier for electrons between insulators was no better than predicting none.", "caveats": ["By our own rule, a cell is partly crystallised if its cations' strongest Bragg peak is over half a perfect crystal's. Glassy ones have 0.15 to 0.4 of it, and some lie between.", "The hybrid's gaps of these glasses can miss those of real films by about 2 eV either way. Silica's is 9.9 eV against a measured 8.9 (Afanas'ev and Stesmans, 2000), and MgO's barriers on GaN are 2.3 eV for holes and 0.1 for electrons, against a measured 1.2 and 2.8 (Supardan and colleagues, 2019)."], "quench_ps": 14.1, "partly_crystallised": false, "density_g_cm3": 5.48, "optical_permittivity_zz": 4.154, "gap_ev": {"r2scan": 2.285, "hse06": 3.234, "dielectric_dependent_pbe0": 3.882, "dielectric_dependent_pbe0_with_vibrations": 3.62}, "cations": {"In": {"anions_around": 5.393, "median_bond_angstrom": 2.15}, "Sc": {"anions_around": 5.667, "median_bond_angstrom": 2.103}}, "largest_force_left_ev_angstrom": 0.047, "structure_from_learned_potential": {"lattice_angstrom": [[11.627, 0.0, 0.0], [0.0, 11.627, 0.0], [0.0, 0.0, 11.627]], "sites_fractional": [["O", 0.3509, 0.0651, 0.1257], ["In", 0.3297, 0.2308, 0.7111], ["O", 0.5535, 0.1384, 0.5429], ["O", 0.0589, 0.8363, 0.4908], ["In", 0.7783, 0.0058, 0.1242], ["O", 0.76, 0.2223, 0.9141], ["Sc", 0.8293, 0.7688, 0.7488], ["Sc", 0.6631, 0.78, 0.5169], ["In", 0.3631, 0.4219, 0.9931], ["O", 0.9983, 0.5857, 0.4604], ["O", 0.6959, 0.6856, 0.6599], ["In", 0.5952, 0.889, 0.9461], ["O", 0.6393, 0.5838, 0.1466], ["Sc", 0.28, 0.9587, 0.8182], ["O", 0.887, 0.821, 0.3138], ["Sc", 0.5939, 0.2031, 0.9511], ["In", 0.1785, 0.6165, 0.4543], ["In", 0.6195, 0.1637, 0.3695], ["O", 0.8758, 0.1596, 0.1518], ["Sc", 0.2948, 0.8934, 0.1238], ["O", 0.0688, 0.7534, 0.9954], ["O", 0.8566, 0.6387, 0.8564], ["O", 0.8788, 0.9031, 0.8356], ["O", 0.2297, 0.4841, 0.5617], ["O", 0.6088, 0.7078, 0.9202], ["Sc", 0.1748, 0.8807, 0.3675], ["O", 0.5214, 0.1943, 0.7875], ["O", 0.9647, 0.7037, 0.666], ["Sc", 0.3827, 0.0629, 0.4839], ["O", 0.0075, 0.0561, 0.3611], ["O", 0.5873, 0.7824, 0.3462], ["Sc", 0.0073, 0.4344, 0.3828], ["O", 0.1755, 0.2162, 0.6186], ["O", 0.348, 0.8633, 0.2983], ["O", 0.1123, 0.9504, 0.7536], ["O", 0.4541, 0.3403, 0.3159], ["O", 0.083, 0.2096, 0.0644], ["In", 0.8203, 0.0735, 0.7739], ["Sc", 0.9785, 0.5373, 0.7833], ["O", 0.3532, 0.5894, 0.3756], ["O", 0.947, 0.9497, 0.0927], ["In", 0.5348, 0.0245, 0.6986], ["In", 0.26, 0.5879, 0.2102], ["O", 0.144, 0.5647, 0.8018], ["In", 0.5586, 0.4209, 0.189], ["In", 0.0793, 0.1259, 0.7294], ["Sc", 0.5789, 0.2841, 0.6436], ["O", 0.2709, 0.7564, 0.5383], ["O", 0.2426, 0.134, 0.8372], ["O", 0.8674, 0.6578, 0.137], ["O", 0.6718, 0.4793, 0.8954], ["In", 0.7789, 0.372, 0.7998], ["O", 0.4191, 0.5286, 0.1374], ["O", 0.7035, 0.0114, 0.2945], ["In", 0.0283, 0.9209, 0.9294], ["In", 0.0024, 0.7788, 0.1659], ["O", 0.3145, 0.2137, 0.4369], ["O", 0.3795, 0.5887, 0.9092], ["O", 0.1839, 0.503, 0.063], ["O", 0.8924, 0.4376, 0.6618], ["In", 0.3532, 0.1969, 0.2507], ["In", 0.3989, 0.775, 0.6872], ["O", 0.794, 0.1701, 0.4301], ["In", 0.1194, 0.8017, 0.655], ["In", 0.9259, 0.2463, 0.9897], ["O", 0.6671, 0.286, 0.244], ["O", 0.4686, 0.8506, 0.0784], ["O", 0.1635, 0.1964, 0.2679], ["O", 0.4463, 0.6069, 0.676], ["Sc", 0.4651, 0.6699, 0.0406], ["O", 0.9302, 0.1108, 0.6294], ["Sc", 0.1985, 0.6486, 0.9485], ["O", 0.7588, 0.653, 0.4365], ["In", 0.5449, 0.9233, 0.2286], ["In", 0.7569, 0.6069, 0.0029], ["O", 0.9688, 0.3813, 0.221], ["Sc", 0.0449, 0.0783, 0.1965], ["O", 0.6269, 0.0503, 0.0276], ["O", 0.3183, 0.3655, 0.8302], ["O", 0.4753, 0.0672, 0.3245], ["In", 0.4186, 0.7497, 0.4141], ["O", 0.6536, 0.4455, 0.6507], ["In", 0.737, 0.7115, 0.2503], ["In", 0.2426, 0.1469, 0.0107], ["O", 0.5004, 0.8523, 0.5566], ["In", 0.8522, 0.9919, 0.4121], ["O", 0.9726, 0.1132, 0.8736], ["In", 0.3443, 0.3994, 0.4484], ["O", 0.2078, 0.9588, 0.9766], ["O", 0.2955, 0.7194, 0.0829], ["O", 0.1407, 0.7052, 0.292], ["O", 0.2945, 0.2963, 0.1024], ["In", 0.3011, 0.507, 0.7255], ["O", 0.4523, 0.8995, 0.8192], ["O", 0.4236, 0.3507, 0.6093], ["Sc", 0.1391, 0.164, 0.444], ["O", 0.1377, 0.9253, 0.2054], ["O", 0.3618, 0.0447, 0.6605], ["O", 0.8231, 0.4021, 0.4349], ["O", 0.6912, 0.8461, 0.1232], ["Sc", 0.779, 0.5177, 0.5504], ["O", 0.2262, 0.0102, 0.4613], ["O", 0.2487, 0.7802, 0.7849], ["In", 0.5931, 0.5825, 0.7731], ["O", 0.018, 0.2882, 0.4624], ["O", 0.9331, 0.4003, 0.895], ["In", 0.8374, 0.2803, 0.2843], ["O", 0.1781, 0.4478, 0.317], ["O", 0.5213, 0.3285, 0.0343], ["O", 0.7466, 0.2325, 0.6836], ["Sc", 0.9224, 0.7404, 0.4691], ["O", 0.6757, 0.9645, 0.7806], ["Sc", 0.8769, 0.2634, 0.5578], ["Sc", 0.135, 0.3542, 0.1645], ["O", 0.8024, 0.8726, 0.5386]]}, "structure_after_r2scan": {"lattice_angstrom": [[11.945, 0.206, -0.058], [0.206, 11.492, 0.218], [-0.058, 0.218, 11.327]], "sites_fractional": [["O", 0.3561, 0.0631, 0.1201], ["In", 0.3117, 0.2397, 0.7008], ["O", 0.556, 0.145, 0.5461], ["O", 0.0851, 0.7969, 0.5037], ["In", 0.7874, 0.9947, 0.1511], ["O", 0.7606, 0.2152, 0.9245], ["Sc", 0.8172, 0.779, 0.7442], ["Sc", 0.6629, 0.8051, 0.5111], ["In", 0.3606, 0.4178, 0.9879], ["O", 0.9992, 0.5846, 0.4521], ["O", 0.6851, 0.6975, 0.6549], ["In", 0.5962, 0.8876, 0.9547], ["O", 0.6402, 0.5799, 0.1544], ["Sc", 0.2806, 0.9591, 0.8137], ["O", 0.8956, 0.8193, 0.3107], ["Sc", 0.5987, 0.1987, 0.9668], ["In", 0.1745, 0.625, 0.4564], ["In", 0.6171, 0.1681, 0.3681], ["O", 0.8791, 0.1521, 0.1648], ["Sc", 0.2976, 0.8927, 0.1259], ["O", 0.0688, 0.752, 0.9928], ["O", 0.8453, 0.6378, 0.8546], ["O", 0.8885, 0.9027, 0.8266], ["O", 0.2325, 0.4865, 0.5613], ["O", 0.605, 0.7046, 0.9221], ["Sc", 0.1868, 0.8801, 0.3781], ["O", 0.5347, 0.191, 0.7994], ["O", 0.9451, 0.6976, 0.6634], ["Sc", 0.3904, 0.0527, 0.4876], ["O", 0.0183, 0.0425, 0.3771], ["O", 0.5823, 0.7795, 0.3479], ["Sc", 0.005, 0.4393, 0.3689], ["O", 0.158, 0.2248, 0.613], ["O", 0.3493, 0.8639, 0.2986], ["O", 0.1124, 0.9426, 0.7506], ["O", 0.4649, 0.3277, 0.3181], ["O", 0.0806, 0.2038, 0.0617], ["In", 0.8164, 0.0733, 0.7778], ["Sc", 0.9686, 0.5403, 0.7837], ["O", 0.3514, 0.572, 0.3656], ["O", 0.9505, 0.9465, 0.0963], ["In", 0.5362, 0.0254, 0.7061], ["In", 0.257, 0.5808, 0.2026], ["O", 0.1332, 0.5961, 0.7804], ["In", 0.5577, 0.4186, 0.1866], ["In", 0.0715, 0.119, 0.7211], ["Sc", 0.5773, 0.284, 0.6505], ["O", 0.2995, 0.7571, 0.5173], ["O", 0.2296, 0.1355, 0.8291], ["O", 0.8688, 0.6473, 0.1389], ["O", 0.6703, 0.476, 0.9009], ["In", 0.7756, 0.3708, 0.804], ["O", 0.4182, 0.5264, 0.132], ["O", 0.707, 0.0034, 0.3193], ["In", 0.0298, 0.9267, 0.9306], ["In", 0.0017, 0.7687, 0.1673], ["O", 0.3138, 0.2138, 0.4383], ["O", 0.3763, 0.5853, 0.897], ["O", 0.185, 0.5051, 0.0509], ["O", 0.8862, 0.4401, 0.6612], ["In", 0.3533, 0.1937, 0.2491], ["In", 0.4039, 0.7876, 0.6715], ["O", 0.786, 0.1857, 0.433], ["In", 0.1062, 0.7741, 0.6865], ["In", 0.9225, 0.2402, 0.9956], ["O", 0.6723, 0.2819, 0.2287], ["O", 0.4731, 0.8423, 0.0855], ["O", 0.164, 0.1916, 0.2655], ["O", 0.4518, 0.6149, 0.6658], ["Sc", 0.4621, 0.669, 0.0336], ["O", 0.9223, 0.1035, 0.6179], ["Sc", 0.2008, 0.6553, 0.9415], ["O", 0.763, 0.6685, 0.4384], ["In", 0.5485, 0.9321, 0.2237], ["In", 0.7538, 0.6008, 0.0066], ["O", 0.9648, 0.3811, 0.2053], ["Sc", 0.0467, 0.0734, 0.204], ["O", 0.6215, 0.0445, 0.0571], ["O", 0.2993, 0.3701, 0.8249], ["O", 0.4794, 0.0676, 0.3255], ["In", 0.4246, 0.7272, 0.3939], ["O", 0.6518, 0.448, 0.6507], ["In", 0.7418, 0.7043, 0.2527], ["In", 0.2381, 0.145, 0.0069], ["O", 0.5111, 0.8911, 0.5639], ["In", 0.8638, 0.0177, 0.4501], ["O", 0.9694, 0.1143, 0.8691], ["In", 0.3465, 0.3961, 0.4448], ["O", 0.2074, 0.9579, 0.9743], ["O", 0.2976, 0.7211, 0.0731], ["O", 0.1457, 0.7033, 0.283], ["O", 0.2876, 0.2942, 0.099], ["In", 0.3086, 0.5215, 0.7216], ["O", 0.4515, 0.9001, 0.8232], ["O", 0.423, 0.3537, 0.614], ["Sc", 0.1414, 0.1652, 0.443], ["O", 0.1481, 0.9312, 0.2091], ["O", 0.3641, 0.0599, 0.6659], ["O", 0.8193, 0.4152, 0.4288], ["O", 0.6981, 0.8417, 0.1271], ["Sc", 0.7717, 0.5264, 0.55], ["O", 0.2342, 0.0098, 0.469], ["O", 0.262, 0.7812, 0.779], ["In", 0.593, 0.5872, 0.7715], ["O", 0.0042, 0.2831, 0.4457], ["O", 0.9274, 0.3992, 0.8983], ["In", 0.8359, 0.2884, 0.2809], ["O", 0.1709, 0.4403, 0.3078], ["O", 0.5131, 0.3256, 0.0343], ["O", 0.7503, 0.2337, 0.686], ["Sc", 0.9254, 0.7421, 0.4707], ["O", 0.6784, 0.9593, 0.7948], ["Sc", 0.8737, 0.2774, 0.5556], ["Sc", 0.1297, 0.3512, 0.1563], ["O", 0.8093, 0.8755, 0.5518]]}, "run_times": ["r²SCAN and HSE06 on the channel's crystal in our DFT code (4 atoms): 11 s on 16 vCPUs (Intel Xeon).", "melt, quench and vibrations of the glass with PET-MAD, 6 runs (115 atoms): 2,616 to 2,950 s each on 4 vCPUs (AMD EPYC).", "r²SCAN relaxation of the glass in our DFT code, 6 runs (115 atoms): 189 to 421 s each on 16 vCPUs (AMD EPYC, Intel Xeon).", "levels of the glass in our DFT code, once with HSE06 and twice with dielectric-dependent PBE0, 6 runs (115 atoms): 357 to 938 s each on 16 vCPUs (AMD EPYC, Intel Xeon).", "melt and quench of the insulator on the channel with PET-MAD, 10 runs (297 atoms): 809 to 1,800 s each on 16 vCPUs (AMD EPYC, Intel Xeon).", "r²SCAN relaxation of the stack in our DFT code, 10 runs (387 atoms): 400 to 753 s each on 16 vCPUs (AMD EPYC, Intel Xeon)."]}